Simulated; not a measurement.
{"formula": "Ca2PbSnCl8", "space_group": "P2/m", "property": "effective masses", "method": {"name": "r²SCAN+rVV10 without spin–orbit coupling or phonons, as the bare bands' conductivity masses, averaged over each edge's carriers at 300 K", "program": "The DFT code and BoltzTraP2 26.3.1", "known_error": "Without spin–orbit coupling, masses in compounds of Tl, Pb, Bi, Po or At can be far off, and in our tests on two lead chalcogenides were about four times the measured ones or more."}, "notes": ["A carrier's mass is the harmonic mean over directions.", "The distance to the next band is the least at one k-point, among the states within 0.1 eV of the edge.", "Spin–orbit coupling on its heavy atoms can change the masses markedly.", "Coordinates of k are in the reciprocal axes of the conventional cell.", "The remaining notes are on the crystal's structure and ground state.", "Without spin–orbit coupling, the gap in r²SCAN+rVV10 of a halide of Tl or Pb is typically about 10% too narrow.", "With spin–orbit coupling a gap in r²SCAN+rVV10 is usually too narrow, so it needn't be nearer the real one than the gap without."], "structure": {"cell": {"a": 6.322, "b": 8.418, "c": 6.563, "beta": 90.06}, "sites": [["Ca", "2i", 0, 0.2514, 0], ["Pb", "1g", 0.5, 0, 0.5], ["Sn", "1h", 0.5, 0.5, 0.5], ["Cl", "2m", 0.2353, 0, 0.1417], ["Cl", "2n", 0.2369, 0.5, 0.1473], ["Cl", "4o", 0.2431, 0.2539, 0.6573]], "relaxed_in": "r²SCAN+rVV10", "starting_structure": "a calculated one from the Alexandria database"}, "values": {"electron_mass_mₑ": 0.75, "electron_masses_by_direction_mₑ": {"along b": 0.36, "at 11° from c": 0.94, "at 11° from the normal to the bc plane": 6.0}, "electron_density_of_states_mass_mₑ": 1.3, "effective_density_of_conduction_states_at_300_K_per_cm3": 3.6e+19, "conduction_bottom_at": "zone-boundary point k = (0.5, 0, 0)", "distance_to_the_next_conduction_band_eV": 0.43, "hole_mass_mₑ": 1.8, "hole_masses_by_direction_mₑ": {"at 11° from [101]": 0.8, "at 13° from [10−1]": 3.4, "along b": 13}, "hole_density_of_states_mass_mₑ": 2.7, "effective_density_of_valence_states_at_300_K_per_cm3": 1.1e+20, "valence_top_at": "zone-boundary point k = (0.5, 0.5, 0)", "distance_to_the_next_valence_band_eV": 0.7}, "ground_state": {"method": "r²SCAN+rVV10", "program": "dft", "energy_above_hull_meV_per_atom": 50, "magnetic_order": "none"}, "run_times": {"this_property": ["r²SCAN+rVV10 single point with band energies, 6 runs (12 atoms, 36 k-points): from 11 s (bands at 52 k-points) to 17 s (bands at 255 k-points) on 16 vCPUs (Intel Xeon), summing to 90 s.", "BoltzTraP2, band interpolation and Boltzmann transport (12 atoms, 2 bands, 804 irreducible k-points): 18 s on 4 vCPUs (Intel Xeon).", "Together these used 25 vCPU-minutes."]}}